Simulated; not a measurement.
{"property": "capture of carriers at a defect's level", "host": "4H-SiC", "formula": "SiC", "space_group": "P6_3mc", "defect": "an interstitial C next to an interstitial F", "symbol": "C_i–F_i", "level": "(0/-1)", "series": ["Capture at the levels of C_i–F_i in 4H-SiC", "Capture at the (0/-1) level of C_i in 4H-SiC, alone and with a neighbouring defect", "Capture at the (0/-1) level of F_i in 4H-SiC, alone and with a neighbouring defect"], "method": "Every value is calculated by DFT, and not measured, in our plane-wave PAW DFT code. Each is under its method's name: the screened hybrid HSE06; DD-r²SCAN, which is r²SCAN with a share of 1/ε∞ = 0.151 of unscreened exact exchange; the middle-range hybrid HISS; or plain r²SCAN, whose gap is too narrow. The cell has 160 sites, on r²SCAN's lattice, with a shifted 2×2×2 k-mesh and smooth cutoffs centred on 510 eV (HSE06 and HISS) and 570 eV (DD-r²SCAN and r²SCAN). Each charge's start came from a search of many sites, shapes and spins in r²SCAN and HSE06, on an earlier build. HSE06 relaxed those starts. To find two states that a downhill path joins, one charge's structure is then given the other charge and relaxed. Each method relaxed both states at those spins, and followed each along the line through the minima, with closed shells kept unpolarised. Lower electronic states were searched for at both minima's structures, and not at the other points. The points take a looser SCF tolerance than the default, which moved a test's energy by under 0.2 meV. Where the carrier leaves its orbital on the defect, the difference of the two curves is extended as a straight line. Levels have Kumagai and Oba's correction (Phys. Rev. B 89, 195205), and count from that method's own band edges. The ions beyond the cell are added, as a second vibration that a point charge displaces, to the relaxation energies, Huang–Rhys factors, light, barriers and cross-sections. Cross-sections follow Alkauskas, Yan and Van de Walle (Phys. Rev. B 90, 075202), on each method's anharmonic curves. All take HSE06's electron–phonon coupling with the bands within 26 meV of the edge, uncorrected for the cell's charge, and a point charge's Sommerfeld factor at HSE06's harmonic mean mass. That analysis is by our own code. There is no spin–orbit coupling, dispersion term, vibrational entropy or narrowing of the gap by vibrations.", "lab_check": {"result": "This kind missed most of the marks that were set before it was compared with measurements. Only its levels passed. The figures are HSE06's, mostly for Si, Ge and GaN, and no gate oxide or silicon nitride was checked.", "levels": "Passed in HSE06 and DD-r²SCAN, and missed in the other two. 55 of 57 were found, and missed by 0.13 eV on average (10% of the gap), and by up to 0.67. DD-r²SCAN's missed by 0.13, HISS's by 0.18 and r²SCAN's by 0.28. Differences within a host missed by 0.14 eV, which is 90% of their mean size, though those over 0.2 eV had the right sign in 93% of pairs. The only three in oxides (Ga₂O₃ and ZnO) were all about 0.4 eV too shallow (34 to 71% of their depth). HSE06's gaps of GaN and AlN are 8% too narrow, and the other hybrids' 5 to 16% too wide. Oxides' gaps may be further off.", "relaxation_energies": "Missed. 20 were too large by 0.17 eV on average (53% of the measured mean), as an offset and not a factor, and the other hybrids' were larger still. In GaN about 0.07 eV of that comes from how the measured ones are defined. Changes within a host were good to 28%, and those over 0.1 eV had the right sign in 96% of pairs. Ten phonon energies were 37% too low, largely as they leave out the ions beyond the cell.", "light": "Missed. All 16 energies were too low, by 0.45 eV on average (17%; DD-r²SCAN's missed by 12% and HISS's by 11%) and by up to 1.3 in ZnO, though changes over 0.2 eV within a host all had the right sign. Ten widths in GaN were within 11% on average, but their order was unreliable.", "cross_sections": "Missed badly. 30 of 44 got a value. The 16 that release under three times their relaxation energy were off by a median factor of 10, and by up to 10⁵. The other 14 were off by a median factor of about 6,000, and by up to 10¹⁰ or more, nearly all too low, as were all 7 at attractive centres.", "barriers": "Missed. The cross-sections' own had a value for only 11, which missed by 0.02 eV on average, or as much as their size. Of the 16 classical barriers on the curves, 8 were under 0.1 eV, and the rest were 0.12 to 2.3 eV. So a high barrier or a small cross-section here doesn't show that the real capture is slow."}, "known_error": "A random sample, of 69 levels of 25 defects, was repeated in HSE06 in a cell about twice as large, at one k-point. In gaps over 2 eV the levels moved by 0.3% of the gap on average, the relaxation energies by 1.5% of their mean and the barriers by 5% of theirs. In narrower gaps those were 1.3%, 7% and 27%, the last mostly in a few cases. Cross-sections typically moved under twofold, but at worst by over 10⁵ (in Ge). By the later, fuller set of those repeats, about one in nine distances between the minima, and one in seven Huang–Rhys factors, moved by 10% or more. Searching 26 crossings in all coordinates changed their barriers by about 20% of their mean, and lowered 5 by over 0.1 eV. In a small cell, VASP's HSE06 repeated 172 sums of the two relaxation energies to 0.3% of their mean in the wider gaps, and to 0.5% in the narrower. In one more it ended in another electronic state, and was 55% higher. A barrier that rests on an extended curve is rough. Searching 61 defects again, with three times the random moves, found a lower state at 7 of their 183 stable charges (4%).", "definitions": "Q is the mass-weighted distance along the straight line from the higher charge's minimum (x = 0) to the lower's (x = 1). A charge's relaxation energy is its energy at the other's structure above its own minimum. Its phonon energy is from the cell's curvature along Q about that minimum, and its Huang–Rhys factor counts the phonons in its relaxation. A barrier on the curves is the least classical energy at which the two states meet, with the carrier at its band's edge. Tunnelling or a crossing off the line can make a real activation energy far lower, and a repulsive centre's field adds to it. Marcus's is (released − λ)²/4λ, for the mean relaxation energy λ, where the two are within twofold. A capture is inverted if it releases more than the final charge's relaxation energy. Light's energies are vertical ones, between the level and that band's edge. They're given where they lie in the gap and both charges keep the carrier on the defect, and don't show that it glows. A width is at half height, for a Gaussian. It takes one vibration along the line for all those in the cell, and so is narrower than they would give wherever soft and stiff ones both take part. A cross-section is for direct capture by many phonons alone, into one final structure, and is the coefficient over √(3kT/m), with the density-of-states mass. It leaves out capture through excited or hydrogen-like states, other vibrations, Auger capture and light, so a real one can be far larger. The carrier is taken to be in its band, though many oxides trap holes by themselves. A host's atom between the sites, with an empty site beside it, has sometimes just swung aside by about 1 Å, with its bonds whole. A small v is a vacancy.", "notes_with_values_in_HSE06_unless_they_name_another_method": ["Some of these results are doubtful; see the notes after them."], "band_gap_eV": {"HSE06": 3.14, "DD-r²SCAN": 3.5, "HISS": 3.68, "r²SCAN": 2.61}, "level_above_valence_band_eV": {"HSE06": 2.51, "DD-r²SCAN": 2.74, "HISS": 2.97, "r²SCAN": 2.15}, "distance_between_the_minima_u½Å": {"HSE06": 2.88, "DD-r²SCAN": 2.88, "HISS": 2.89, "r²SCAN": 2.86}, "longest_move_of_an_atom_Å": {"HSE06": 0.44, "DD-r²SCAN": 0.44, "HISS": 0.44, "r²SCAN": 0.44}, "part_of_each_relaxation_energy_from_ions_beyond_the_cell_eV": 0.09, "states": [{"charge": 0, "net_spin_μB": 1, "structure_in_HSE06": "One C lies between the sites, with 1 C at 1.55 Å and 3 Si at 1.86 to 1.92 Å. One F lies between the sites, with 1 Si at 1.59 Å. One C lies 0.86 Å from a 4-fold site of C, with 2 C at 1.43 to 1.55 Å and 2 Si at 1.82 to 1.83 Å. A 4-fold site of C is empty, 1.10 Å from the C, 1.08 Å from the F and 2.64 Å from the C. Of the host's other atoms, these have drawn apart: C–Si from 1.89 to 2.55 Å and C–Si from 1.89 to 2.50 Å.", "relaxation_energy_eV": {"HSE06": 0.66, "DD-r²SCAN": 0.74, "HISS": 0.83, "r²SCAN": 0.64}, "phonon_energy_meV": {"HSE06": 35, "DD-r²SCAN": 37, "HISS": 38, "r²SCAN": 35}, "Huang_Rhys_factor": {"HSE06": 17.0, "DD-r²SCAN": 18.0, "HISS": 20.0, "r²SCAN": 16.0}}, {"charge": -1, "net_spin_μB": 0, "structure_in_HSE06": "One C lies between the sites, with 1 C at 1.53 Å and 3 Si at 1.84 to 1.95 Å. One F lies between the sites, with 1 Si at 1.59 Å. One C lies 0.99 Å from a 4-fold site of C, with 2 C at 1.49 to 1.53 Å and 3 Si at 1.74 to 2.20 Å. A 4-fold site of C is empty, 1.10 Å from the C, 1.11 Å from the F and 2.61 Å from the C. Of the host's other atoms, these have drawn apart: C–Si from 1.89 to 2.79 Å.", "relaxation_energy_eV": {"HSE06": 0.95, "DD-r²SCAN": 0.96, "HISS": 1.0, "r²SCAN": 0.86}, "phonon_energy_meV": {"HSE06": 59, "DD-r²SCAN": 60, "HISS": 61, "r²SCAN": 58}, "Huang_Rhys_factor": {"HSE06": 15.0, "DD-r²SCAN": 15.0, "HISS": 16.0, "r²SCAN": 14.0}}], "electron_capture": {"reaction": "C_i–F_i(0) + e⁻ → C_i–F_i(-1)", "centre": "neutral", "energy_released_eV": {"HSE06": 0.63, "DD-r²SCAN": 0.76, "HISS": 0.71, "r²SCAN": 0.46}, "barrier_on_the_curves_eV": {"HSE06": 0.08, "DD-r²SCAN": 0.05, "HISS": 0.08}, "Marcus's_barrier_eV": {"HSE06": 0.01, "DD-r²SCAN": 0.0, "HISS": 0.01, "r²SCAN": 0.03}, "absorbed_light_that_frees_the_carrier_eV": {"HSE06": 1.29, "DD-r²SCAN": 1.5, "HISS": 1.54, "r²SCAN": 1.1}, "direct_multiphonon_cross_section_at_300_K_cm²": {"HSE06": 7.8e-16, "DD-r²SCAN": 5.4e-15, "HISS": 1.2e-15, "r²SCAN": 1.2e-16}, "its_range_among_the_hybrids_in_decades": 0.8, "in_HSE06": {"coupling_eV_per_u½Å": 0.033, "coupling_taken_at": "C_i–F_i(-1)", "Sommerfeld_factor_at_300_K": 1.0, "coefficient_at_300_K_cm³_per_s": 1.5e-08, "cross_section_cm²": {"150 K": 2.9e-16, "450 K": 1.1e-15}, "its_activation_energy_near_300_K_eV": 0.03}}, "hole_capture": {"reaction": "C_i–F_i(-1) + h⁺ → C_i–F_i(0)", "centre": "attractive", "energy_released_eV": {"HSE06": 2.51, "DD-r²SCAN": 2.74, "HISS": 2.97, "r²SCAN": 2.15}, "barrier_on_the_curves_eV": {"HSE06": "not found, as too few points count", "DD-r²SCAN": "not found, as the level stops moving", "HISS": "not found, as too few points count", "r²SCAN": "not found, as too few points count"}, "Marcus's_barrier_eV": {"HSE06": 0.91, "DD-r²SCAN": 1.05, "HISS": 1.16, "r²SCAN": 0.65}, "emitted_light_eV": {"HSE06": 1.86, "DD-r²SCAN": 2.01, "HISS": 2.14, "r²SCAN": 1.51}, "its_width_at_0_K_eV": {"HSE06": 0.32, "DD-r²SCAN": 0.32, "HISS": 0.34, "r²SCAN": 0.31}, "no_cross_section": "The curves give none."}, "agreement_between_methods": {"the_level_lies": {"in the gap's upper half": "HSE06, DD-r²SCAN, HISS and r²SCAN"}, "the_electron's_capture_is": {"not inverted": "HSE06, DD-r²SCAN, HISS and r²SCAN"}, "the_hole's_capture_is": {"inverted": "HSE06, DD-r²SCAN, HISS and r²SCAN"}, "range_of_λ_among_the_hybrids_as_percent_of_its_mean": 13}, "atoms_in_HSE06": {"orbital_that_takes_the_carrier": "By Löwdin's projections at x = 0.5 and one k-point, which can make like atoms differ, it has 43% on C3 (mostly p) and 14% on C1 (mostly p), and 7% on the half of the atoms that is furthest from the defect.", "bonds_and_near_distances_that_change_most_Å_from_0_to_-1": ["C3–Si3 2.502 → 1.884", "Si3–C1 1.829 → 1.918", "Si2–C1 1.822 → 1.735", "Si3–C6 1.849 → 1.921", "C3–C1 1.432 → 1.494", "Si7–C7 1.905 → 1.846"], "columns": "atom | place at x = 0, in Å from the defect's middle | move to x = 1, in Å | moments at x = 0 and 1, in μB | Bader charges likewise", "nearest_atoms": ["C1 | -0.01 0.79 1.80 | -0.22 -0.10 -0.01 | 0.10 0.00 | -1.37 -1.36", "C2 | 0.00 0.13 0.40 | -0.07 -0.05 0.00 | 0.01 0.00 | -2.01 -2.04", "F1 | 0.01 -0.79 -1.54 | 0.04 -0.03 -0.01 | 0.00 0.00 | -0.94 -0.94", "C3 | 0.03 2.21 1.59 | 0.38 -0.17 0.14 | 0.45 0.00 | -1.65 -2.18", "Si1 | 0.01 -0.19 -3.01 | 0.01 0.00 0.01 | 0.00 0.00 | 2.98 2.98", "Si2 | -1.64 0.54 2.58 | -0.14 -0.03 0.00 | 0.04 0.00 | 2.87 2.88", "Si3 | 1.63 0.56 2.58 | -0.07 0.19 -0.10 | 0.05 0.00 | 2.88 2.90", "Si4 | 0.01 1.90 -0.16 | 0.09 -0.04 0.13 | 0.04 0.00 | 2.89 2.88", "Si5 | -1.54 -0.99 0.14 | -0.04 -0.02 0.00 | 0.00 0.00 | 2.84 2.86", "Si6 | 1.54 -0.98 0.14 | 0.00 0.00 0.01 | 0.01 0.00 | 2.85 2.81", "C4 | -1.59 -1.03 -3.35 | 0.00 0.00 0.01 | 0.00 0.00 | -2.87 -2.87", "C5 | 1.60 -1.04 -3.35 | 0.01 0.00 0.00 | 0.00 0.00 | -2.87 -2.87", "C6 | 1.66 -1.19 1.99 | 0.02 0.09 -0.01 | 0.02 0.00 | -2.88 -2.87", "C7 | 3.03 1.62 1.85 | 0.12 0.00 -0.01 | 0.01 0.00 | -2.83 -2.85", "Si7 | 4.61 0.75 2.48 | 0.04 -0.01 -0.01 | 0.00 0.00 | 2.84 2.86"]}, "curves_in_HSE06": {"columns": "x | Q in u½Å | the cell's energy in eV above its own minimum, of C_i–F_i(0) | of C_i–F_i(-1). Brackets mark a point that the curve leaves out, as one charge's electrons are changing their state there or before it, and a dash one that wasn't obtained.", "points": ["-1.09 | -3.15 | 2.600 | (3.217)", "-0.83 | -2.41 | 1.412 | (2.141)", "-0.58 | -1.68 | 0.618 | 1.446", "-0.42 | -1.21 | 0.295 | 1.173", "0.00 | 0.00 | 0.000 | 0.860", "0.25 | 0.72 | 0.058 | 0.708", "0.50 | 1.44 | 0.175 | 0.456", "0.75 | 2.16 | 0.327 | 0.158", "1.00 | 2.88 | 0.569 | 0.000", "1.26 | 3.62 | 1.115 | 0.294", "1.35 | 3.91 | 1.502 | 0.625", "1.50 | 4.32 | 2.376 | 1.445", "1.63 | 4.70 | (3.624) | 2.660"]}, "host_crystal": {"primitive_cell_Å": ["3.0779 0.0000 0.0000", "-1.5390 2.6655 0.0000", "0.0000 0.0000 10.0772"], "supercell_matrix": [[0, 4, 0], [2, -1, -1], [-5, -2, 0]], "nearest_image_Å": 12.3, "means_over_directions_in_r²SCAN": {"optical_permittivity": 6.64, "static_permittivity": 10.0, "mean_longitudinal_optical_phonon_meV": 121}, "masses_of_one_band_and_valley_in_HSE06": {"electron": {"density_of_states": 0.35, "harmonic_mean": 0.34}, "hole": {"density_of_states": 1.6, "harmonic_mean": 0.68}}}, "notes_on_the_results": {"notes_with_values_in_HSE06_unless_they_name_another_method": ["In the search for starts C_i–F_i(-1) had another spin within 0.1 eV, so its spin is undecided.", "In r²SCAN the search's lowest C_i–F_i(-1) had a net spin of 2 μB, but that method's values here are at HSE06's spin.", "In DD-r²SCAN the level stops moving along the line before it reaches the valence band. An excited state, which an extended curve may follow, or other motions could still take it there, so this doesn't show that holes are captured slowly.", "In DD-r²SCAN the carrier moves to other atoms on the way to the valence band, and the curves follow it. Its first orbital might still reach the band.", "In HISS the carrier moves to other atoms on the way to the valence band, and the curves follow it. Its first orbital might give a lower barrier."]}, "run_times": ["HSE06 relaxation and search for lower electronic states in our DFT code, 3 runs (162 atoms): 27 to 40 s each on one H100.", "HSE06 in our DFT code: both charges' relaxations, the points of both curves, and the searches for lower electronic states (162 atoms): 246 s on one H100.", "HSE06 relaxation of the perfect supercell, and band edges in the primitive cell, in our DFT code (160 atoms): 17 s on one H200.", "HSE06 electron–phonon couplings with the band edges in our DFT code (162 atoms): 167 s on one H100.", "DD-r²SCAN in our DFT code: both charges' relaxations, the points of both curves, and the searches for lower electronic states (162 atoms): 340 s on one H100.", "DD-r²SCAN relaxation of the perfect supercell, and band edges in the primitive cell, in our DFT code (160 atoms): 17 s on one H200.", "HISS in our DFT code: both charges' relaxations, the points of both curves, and the searches for lower electronic states (162 atoms): 344 s on one H100.", "HISS relaxation of the perfect supercell, and band edges in the primitive cell, in our DFT code (160 atoms): 24 s on one H200.", "r²SCAN in our DFT code: both charges' relaxations, the points of both curves, and the searches for lower electronic states (162 atoms): 1,744 s on 32 vCPUs (Intel Xeon 6975P-C).", "r²SCAN relaxation of the perfect supercell, and band edges in the primitive cell, in our DFT code (160 atoms): 28 s on 32 vCPUs (AMD EPYC)."]}